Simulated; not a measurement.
{"series": "A molecule breaks one of a surface atom's bonds (the etchant: HF; the proton's relay: none; the surface: Si₀.₅Ge₀.₅(100)-(2×1), with one F on each dimer atom; the site: 4; the atom's end groups at first: F; the kind of bond: one to the solid; the earlier steps' gas: F₂)", "what_changes": "the number of earlier steps on that atom, and where an atom has unlike bonds the one that breaks", "about": "These values are gathered from the members' own records, and the series may have further members that aren't given here. A pair of members is compared in the methods that have both. The methods disagree on it if two put it in opposite orders, each by more than any stated margin, and it's otherwise too close to tell if one is within that margin. Signs are counted likewise. A percentage is null where the mean size is within the margin. Agreement between methods doesn't show that they're right.", "quantities": [{"quantity": "the saddle's energy from the gas, in eV", "methods_and_checks": [{"for": ["0, (*Ge)₂(*GeF)SiF, bond to *GeF (a dimer bond)"], "about": "Plane-wave PAW DFT on slabs in the DFT code, with no zero-point terms. A learned potential proposed the structures, r²SCAN+rVV10 converged them, and any other method is a single point on those. Where 17 saddles from the same search were set against experiments, mostly for small molecules on silicon and metals, r²SCAN+rVV10's energy from the gas was off by 0.38 eV on average (70% of their mean size), and too low in 16. Against seven measured activation energies of eliminations from silanes, halodisilanes and germanes in the gas, r²SCAN+rVV10 with zero-point terms was off by 0.18 eV on average (8%), and missed our mark on the changes between like reactions (0.28 eV off, or about 100% of their mean size). On those molecules ωB97M-V (7%) and CCSD(T) (5%) met our marks. The highest step of one atom's removal didn't predict the measured activation energies of eight whole etches of Si and SiO₂, and missed our mark. Three of those, all by halogens or their atoms, had a stage for which no path to a stable product was found, and the other five were off by 0.8 eV on average (about 80%). RPBE has no dispersion term, so can put a state that dispersion binds, as it does a large adsorbed molecule, far too high. The methods' agreement is therefore also counted without it."}, {"for": ["1, (*Ge)₂SiF₂, bond to *Ge (a back bond)", "2, (*Ge)SiF₃, bond to *Ge (a back bond)"], "about": "Plane-wave PAW DFT on slabs in the DFT code, with no zero-point terms. A learned potential proposed the structures, r²SCAN+rVV10 converged them, and any other method is a single point on those. Where 17 saddles from the same search were set against experiments, mostly for small molecules on silicon and metals, r²SCAN+rVV10's energy from the gas was off by 0.38 eV on average (70% of their mean size), and too low in 16. Against seven measured activation energies of eliminations from silanes, halodisilanes and germanes in the gas, r²SCAN+rVV10 with zero-point terms was off by 0.18 eV on average (8%), and missed our mark on the changes between like reactions (0.28 eV off, or about 100% of their mean size). On those molecules ωB97M-V (7%) and CCSD(T) (5%) met our marks. The highest step of one atom's removal didn't predict the measured activation energies of eight whole etches of Si and SiO₂, and missed our mark. Three of those, all by halogens or their atoms, had a stage for which no path to a stable product was found, and the other five were off by 0.8 eV on average (about 80%). RPBE has no dispersion term, so can put a state that dispersion binds, as it does a large adsorbed molecule, far too high. The methods' agreement is therefore also counted without it. A value “on a cluster” is a hybrid's on the slab, corrected to the named method on a cluster that is cut from it, and so isn't independent of that hybrid's."}], "members": [{"member": "0, (*Ge)₂(*GeF)SiF, bond to *GeF (a dimer bond)", "note": "Its own record lists a doubt. A proton is held on the way by the surface's own F, so the surface helps this path as a base or a relay would. The Si–Ge bond parts before saddle 2, as the proton makes a new HF with a Ge atom's F. That saddle, which sets the barrier, is this HF's splitting on Ge. In intermediate 2 that HF is whole and only hydrogen-bonded, so it can leave instead, having moved an F from Ge to Si. ", "r²SCAN+rVV10": 0.42, "HSE06-D3(BJ)": 0.76, "rev-vdW-DF2": 0.4, "RPBE": 1.01, "ωB97M-V": 0.51}, {"member": "1, (*Ge)₂SiF₂, bond to *Ge (a back bond)", "note": "Its own record lists a doubt. A proton is held on the way by the surface's own F, so the surface helps this path as a base or a relay would. The Si–Ge bond parts before saddle 2, as the proton makes a new HF with a Ge atom's F. That saddle, which sets the barrier, is this HF's splitting on Ge. ", "r²SCAN+rVV10": 0.52, "CCSD(T) on a cluster": 0.82, "HSE06-D3(BJ)": 0.83, "rev-vdW-DF2": 0.53, "RPBE": 0.97, "ωB97M-V": 0.72}, {"member": "2, (*Ge)SiF₃, bond to *Ge (a back bond)", "note": "Only a later part of the step has a saddle. Earlier steps left its group in a pit, and the value includes the relief of any strain there."}], "agreement": {"margin": 0.03, "all methods but RPBE and CCSD(T) on a cluster": {"on_each_member's_sign": {"agree": 2, "disagree": 0}, "on_each_pair's_order": {"agree": 1, "disagree": 0}}, "all methods": {"on_each_member's_sign": {"agree": 2, "disagree": 0}, "on_each_pair's_order": {"agree": 0, "disagree": 1}}, "HSE06-D3(BJ) against r²SCAN+rVV10": {"on_each_member's_sign": {"agree": 2, "disagree": 0}, "on_each_pair's_order": {"agree": 1, "disagree": 0}, "mean_difference": 0.325, "mean_absolute_difference_as_percent_of_the_mean_size": 69.1, "mean_absolute_difference_in_changes_between_members_as_percent_of_their_mean_size": 30.0}, "rev-vdW-DF2 against r²SCAN+rVV10": {"on_each_member's_sign": {"agree": 2, "disagree": 0}, "on_each_pair's_order": {"agree": 1, "disagree": 0}, "mean_difference": -0.005, "mean_absolute_difference_as_percent_of_the_mean_size": 3.2, "mean_absolute_difference_in_changes_between_members_as_percent_of_their_mean_size": 30.0}, "ωB97M-V against r²SCAN+rVV10": {"on_each_member's_sign": {"agree": 2, "disagree": 0}, "on_each_pair's_order": {"agree": 1, "disagree": 0}, "mean_difference": 0.145, "mean_absolute_difference_as_percent_of_the_mean_size": 30.9, "mean_absolute_difference_in_changes_between_members_as_percent_of_their_mean_size": 110.0}, "RPBE against r²SCAN+rVV10": {"on_each_member's_sign": {"agree": 2, "disagree": 0}, "on_each_pair's_order": {"agree": 0, "disagree": 1}, "mean_difference": 0.52, "mean_absolute_difference_as_percent_of_the_mean_size": 110.6, "mean_absolute_difference_in_changes_between_members_as_percent_of_their_mean_size": 140.0}}}, {"quantity": "the adsorption energy, in eV", "methods_and_checks": [{"for": ["0, (*Ge)₂(*GeF)SiF, bond to *GeF (a dimer bond)"], "about": "Plane-wave PAW DFT on slabs in the DFT code, with no zero-point terms. A learned potential proposed the structures, r²SCAN+rVV10 converged them, and any other method is a single point on those. Where 17 saddles from the same search were set against experiments, mostly for small molecules on silicon and metals, r²SCAN+rVV10's energy from the gas was off by 0.38 eV on average (70% of their mean size), and too low in 16. Against seven measured activation energies of eliminations from silanes, halodisilanes and germanes in the gas, r²SCAN+rVV10 with zero-point terms was off by 0.18 eV on average (8%), and missed our mark on the changes between like reactions (0.28 eV off, or about 100% of their mean size). On those molecules ωB97M-V (7%) and CCSD(T) (5%) met our marks. The highest step of one atom's removal didn't predict the measured activation energies of eight whole etches of Si and SiO₂, and missed our mark. Three of those, all by halogens or their atoms, had a stage for which no path to a stable product was found, and the other five were off by 0.8 eV on average (about 80%). RPBE has no dispersion term, so can put a state that dispersion binds, as it does a large adsorbed molecule, far too high. The methods' agreement is therefore also counted without it."}, {"for": ["1, (*Ge)₂SiF₂, bond to *Ge (a back bond)", "2, (*Ge)SiF₃, bond to *Ge (a back bond)"], "about": "Plane-wave PAW DFT on slabs in the DFT code, with no zero-point terms. A learned potential proposed the structures, r²SCAN+rVV10 converged them, and any other method is a single point on those. Where 17 saddles from the same search were set against experiments, mostly for small molecules on silicon and metals, r²SCAN+rVV10's energy from the gas was off by 0.38 eV on average (70% of their mean size), and too low in 16. Against seven measured activation energies of eliminations from silanes, halodisilanes and germanes in the gas, r²SCAN+rVV10 with zero-point terms was off by 0.18 eV on average (8%), and missed our mark on the changes between like reactions (0.28 eV off, or about 100% of their mean size). On those molecules ωB97M-V (7%) and CCSD(T) (5%) met our marks. The highest step of one atom's removal didn't predict the measured activation energies of eight whole etches of Si and SiO₂, and missed our mark. Three of those, all by halogens or their atoms, had a stage for which no path to a stable product was found, and the other five were off by 0.8 eV on average (about 80%). RPBE has no dispersion term, so can put a state that dispersion binds, as it does a large adsorbed molecule, far too high. The methods' agreement is therefore also counted without it. A value “on a cluster” is a hybrid's on the slab, corrected to the named method on a cluster that is cut from it, and so isn't independent of that hybrid's."}], "members": [{"member": "0, (*Ge)₂(*GeF)SiF, bond to *GeF (a dimer bond)", "note": "Its own record lists a doubt.", "r²SCAN+rVV10": -0.58, "HSE06-D3(BJ)": -0.47, "rev-vdW-DF2": -0.49, "RPBE": -0.12, "ωB97M-V": -0.57}, {"member": "1, (*Ge)₂SiF₂, bond to *Ge (a back bond)", "note": "Its own record lists a doubt.", "r²SCAN+rVV10": -0.52, "CCSD(T) on a cluster": -0.43, "HSE06-D3(BJ)": -0.38, "rev-vdW-DF2": -0.41, "RPBE": -0.01, "ωB97M-V": -0.49}, {"member": "2, (*Ge)SiF₃, bond to *Ge (a back bond)", "note": "Its own record lists a doubt. Its path starts with one bond already parted, for which no saddle was located. Earlier steps left its group in a pit, and the value includes the relief of any strain there.", "r²SCAN+rVV10": -0.52, "HSE06-D3(BJ)": -0.37, "rev-vdW-DF2": -0.4, "RPBE": 0.01, "ωB97M-V on a cluster": -0.43}], "agreement": {"margin": 0.03, "all methods but RPBE and CCSD(T) on a cluster and ωB97M-V on a cluster": {"on_each_member's_sign": {"agree": 3, "disagree": 0}, "on_each_pair's_order": {"agree": 2, "disagree": 0, "too_close_to_tell": 1}}, "all methods": {"on_each_member's_sign": {"agree": 1, "disagree": 0, "too_close_to_tell": 2}, "on_each_pair's_order": {"agree": 2, "disagree": 0, "too_close_to_tell": 1}}, "HSE06-D3(BJ) against r²SCAN+rVV10": {"on_each_member's_sign": {"agree": 3, "disagree": 0}, "on_each_pair's_order": {"agree": 2, "disagree": 0, "too_close_to_tell": 1}, "mean_difference": 0.133, "mean_absolute_difference_as_percent_of_the_mean_size": 24.7, "mean_absolute_difference_in_changes_between_members_as_percent_of_their_mean_size": 66.7}, "rev-vdW-DF2 against r²SCAN+rVV10": {"on_each_member's_sign": {"agree": 3, "disagree": 0}, "on_each_pair's_order": {"agree": 2, "disagree": 0, "too_close_to_tell": 1}, "mean_difference": 0.107, "mean_absolute_difference_as_percent_of_the_mean_size": 19.8, "mean_absolute_difference_in_changes_between_members_as_percent_of_their_mean_size": 50.0}, "ωB97M-V against r²SCAN+rVV10": {"on_each_member's_sign": {"agree": 2, "disagree": 0}, "on_each_pair's_order": {"agree": 1, "disagree": 0}, "mean_difference": 0.02, "mean_absolute_difference_as_percent_of_the_mean_size": 3.6, "mean_absolute_difference_in_changes_between_members_as_percent_of_their_mean_size": 33.3}, "RPBE against r²SCAN+rVV10": {"on_each_member's_sign": {"agree": 1, "disagree": 0, "too_close_to_tell": 2}, "on_each_pair's_order": {"agree": 2, "disagree": 0, "too_close_to_tell": 1}, "mean_difference": 0.5, "mean_absolute_difference_as_percent_of_the_mean_size": 92.6, "mean_absolute_difference_in_changes_between_members_as_percent_of_their_mean_size": 116.7}}}, {"quantity": "the reaction energy, in eV", "methods_and_checks": [{"for": ["0, (*Ge)₂(*GeF)SiF, bond to *GeF (a dimer bond)"], "about": "Plane-wave PAW DFT on slabs in the DFT code, with no zero-point terms. A learned potential proposed the structures, r²SCAN+rVV10 converged them, and any other method is a single point on those. Where 17 saddles from the same search were set against experiments, mostly for small molecules on silicon and metals, r²SCAN+rVV10's energy from the gas was off by 0.38 eV on average (70% of their mean size), and too low in 16. Against seven measured activation energies of eliminations from silanes, halodisilanes and germanes in the gas, r²SCAN+rVV10 with zero-point terms was off by 0.18 eV on average (8%), and missed our mark on the changes between like reactions (0.28 eV off, or about 100% of their mean size). On those molecules ωB97M-V (7%) and CCSD(T) (5%) met our marks. The highest step of one atom's removal didn't predict the measured activation energies of eight whole etches of Si and SiO₂, and missed our mark. Three of those, all by halogens or their atoms, had a stage for which no path to a stable product was found, and the other five were off by 0.8 eV on average (about 80%). RPBE has no dispersion term, so can put a state that dispersion binds, as it does a large adsorbed molecule, far too high. The methods' agreement is therefore also counted without it."}, {"for": ["1, (*Ge)₂SiF₂, bond to *Ge (a back bond)", "2, (*Ge)SiF₃, bond to *Ge (a back bond)"], "about": "Plane-wave PAW DFT on slabs in the DFT code, with no zero-point terms. A learned potential proposed the structures, r²SCAN+rVV10 converged them, and any other method is a single point on those. Where 17 saddles from the same search were set against experiments, mostly for small molecules on silicon and metals, r²SCAN+rVV10's energy from the gas was off by 0.38 eV on average (70% of their mean size), and too low in 16. Against seven measured activation energies of eliminations from silanes, halodisilanes and germanes in the gas, r²SCAN+rVV10 with zero-point terms was off by 0.18 eV on average (8%), and missed our mark on the changes between like reactions (0.28 eV off, or about 100% of their mean size). On those molecules ωB97M-V (7%) and CCSD(T) (5%) met our marks. The highest step of one atom's removal didn't predict the measured activation energies of eight whole etches of Si and SiO₂, and missed our mark. Three of those, all by halogens or their atoms, had a stage for which no path to a stable product was found, and the other five were off by 0.8 eV on average (about 80%). RPBE has no dispersion term, so can put a state that dispersion binds, as it does a large adsorbed molecule, far too high. The methods' agreement is therefore also counted without it. A value “on a cluster” is a hybrid's on the slab, corrected to the named method on a cluster that is cut from it, and so isn't independent of that hybrid's."}], "members": [{"member": "0, (*Ge)₂(*GeF)SiF, bond to *GeF (a dimer bond)", "note": "Its own record lists a doubt.", "r²SCAN+rVV10": -1.74, "HSE06-D3(BJ)": -1.46, "rev-vdW-DF2": -1.49, "RPBE": -0.92, "ωB97M-V": -1.81}, {"member": "1, (*Ge)₂SiF₂, bond to *Ge (a back bond)", "note": "Its own record lists a doubt.", "r²SCAN+rVV10": -1.17, "CCSD(T) on a cluster": -1.11, "HSE06-D3(BJ)": -0.92, "rev-vdW-DF2": -0.97, "RPBE": -0.63, "ωB97M-V": -1.14}, {"member": "2, (*Ge)SiF₃, bond to *Ge (a back bond)", "note": "Its own record lists a doubt. Earlier steps left its group in a pit, and the value includes the relief of any strain there.", "r²SCAN+rVV10": -1.14, "HSE06-D3(BJ)": -1.08, "rev-vdW-DF2": -1.09, "RPBE": -1.69, "ωB97M-V on a cluster": -1.15}], "agreement": {"margin": 0.03, "all methods but RPBE and CCSD(T) on a cluster and ωB97M-V on a cluster": {"on_each_member's_sign": {"agree": 3, "disagree": 0}, "on_each_pair's_order": {"agree": 2, "disagree": 0, "too_close_to_tell": 1}}, "all methods": {"on_each_member's_sign": {"agree": 3, "disagree": 0}, "on_each_pair's_order": {"agree": 1, "disagree": 1, "too_close_to_tell": 1}}, "HSE06-D3(BJ) against r²SCAN+rVV10": {"on_each_member's_sign": {"agree": 3, "disagree": 0}, "on_each_pair's_order": {"agree": 2, "disagree": 0, "too_close_to_tell": 1}, "mean_difference": 0.197, "mean_absolute_difference_as_percent_of_the_mean_size": 14.6, "mean_absolute_difference_in_changes_between_members_as_percent_of_their_mean_size": 36.7}, "rev-vdW-DF2 against r²SCAN+rVV10": {"on_each_member's_sign": {"agree": 3, "disagree": 0}, "on_each_pair's_order": {"agree": 2, "disagree": 0, "too_close_to_tell": 1}, "mean_difference": 0.167, "mean_absolute_difference_as_percent_of_the_mean_size": 12.3, "mean_absolute_difference_in_changes_between_members_as_percent_of_their_mean_size": 33.3}, "ωB97M-V against r²SCAN+rVV10": {"on_each_member's_sign": {"agree": 2, "disagree": 0}, "on_each_pair's_order": {"agree": 1, "disagree": 0}, "mean_difference": -0.02, "mean_absolute_difference_as_percent_of_the_mean_size": 3.4, "mean_absolute_difference_in_changes_between_members_as_percent_of_their_mean_size": 17.5}, "RPBE against r²SCAN+rVV10": {"on_each_member's_sign": {"agree": 3, "disagree": 0}, "on_each_pair's_order": {"agree": 1, "disagree": 1, "too_close_to_tell": 1}, "mean_difference": 0.27, "mean_absolute_difference_as_percent_of_the_mean_size": 47.2, "mean_absolute_difference_in_changes_between_members_as_percent_of_their_mean_size": 228.3}}}]}